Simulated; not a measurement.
{"formula": "NiFe2O4", "space_group": "Imma", "property": "relaxed structure and ground state", "method": {"name": "r²SCAN+rVV10", "program": "dft", "in_general": "The crystal is relaxed with density functional theory in a plane-wave PAW code, using r²SCAN+rVV10, with spin. That is r²SCAN, a meta-GGA functional, with the nonlocal rVV10 term for dispersion forces. DFT starts from a learned potential's guess (PET-MAD or PET-OMat) where that lies near the starting structure, and from the starting structure too where the guess goes far. A few collinear magnetic orders are tried wherever a moment survives, and the relaxation keeps the starting symmetry unless such an order lowers it. All this is at 0 K, for perfectly ordered crystals, without zero-point energy, spin–orbit coupling or a Hubbard U.", "caveats": ["The real crystal is a cubic inverse spinel, with Ni and Fe mixed on the octahedral sites. This is an ordered model of it, in Imma, whose a and b axes lie at 45° to the cube's."]}, "structure": {"cell": {"a": 5.87, "b": 5.869, "c": 8.239}, "sites": [["Ni", "4a", 0, 0, 0], ["Fe", "4c", 0.25, 0.25, 0.25], ["Fe", "4e", 0, 0.25, 0.6224], ["O", "8h", 0, 0.0135, 0.2479], ["O", "8i", 0.24, 0.25, 0.0081]], "relaxed_in": "r²SCAN+rVV10", "starting_structure": "a calculated one from the Materials Project", "before_relaxation": {"space_group": "Imma", "cell": {"a": 5.878, "b": 5.881, "c": 8.26}, "sites": [["Ni", "4a", 0, 0, 0], ["Fe", "4c", 0.25, 0.25, 0.25], ["Fe", "4e", 0, 0.25, 0.6225], ["O", "8h", 0, 0.0135, 0.2477], ["O", "8i", 0.2404, 0.25, 0.0084]]}}, "values": {"volume_Å3_per_atom": 10.14, "density_g_per_cm3": 5.48, "formation_energy_eV_per_atom": -1.62, "cohesive_energy_eV_per_atom": 5.36, "band_gap_eV": 0.66, "least_direct_gap_eV": 0.91, "magnetic_order": "ferrimagnetic", "net_spin_moment_μB_per_formula_unit": 2.0, "largest_atomic_spin_moment_μB": 3.81}, "notes_on_the_results": {"notes": ["Relaxed NiFe₂O₄: space group Imma, 14 atoms in the primitive cell, 10.14 Å³ per atom, 5.48 g/cm³", "Neighbours: Ni has 6 O at 2.04 Å [NiO₆ octahedron, angles 87 to 93°]. Fe1 has 6 O (2 at 1.99 and 4 at 2.02 Å) [FeO₆ octahedron, angles 87 to 93°]. Fe2 has 4 O (2 at 1.87 and 2 at 1.88 Å) [FeO₄ tetrahedron]. O1 has 3 Fe (1 at 1.88 and 2 at 2.02 Å) and 1 Ni at 2.04 Å. O2 has 2 Fe at 1.87 and 1.99 Å and 2 Ni at 2.04 Å. The shortest Ni–Fe distance is 2.92 Å, Ni–Ni 2.93 Å and Fe–Fe 2.94 Å.", "Formation energy: −1.620 eV per atom, from ferromagnetic fcc Ni (space group Fm-3m), ferromagnetic bcc Fe (space group Im-3m) and O₂ molecules.", "Magnetism: ferrimagnetic, with a net moment of 2.00 μB per formula unit (μ₀M = 0.328 T). Spins are parallel out to 2.94 Å, and opposed in all of the Fe1–Fe2 pairs at 3.40 Å and in all of the Fe2–Ni pairs at 3.44 Å. The moments within atomic spheres, whose radii are about 0.4 of each atom's shortest bond and so grow with it, are Ni 1.55, Fe1 3.81, Fe2 −3.53, O1 0.11, O2 0.04 μB.", "This is the lowest state found from 19 collinear starts. On the structure relaxed from parallel spins, rougher runs with fewer k-points give the states these energies in meV per Ni or Fe atom, by the share of pairs that are opposed: this order (none of Fe1–Ni at 2.95 Å, all of Fe1–Fe2 at 3.43 Å and all of Fe2–Ni at 3.47 Å), −291; half of Fe1–Ni at 2.95 Å, all of Fe1–Fe2 at 3.43 Å and half of Fe2–Ni at 3.47 Å, −239; half of Fe1–Ni at 2.95 Å, half of Fe1–Fe2 at 3.43 Å and all of Fe2–Ni at 3.47 Å, −196; all of Fe1–Ni at 2.95 Å, all of Fe1–Fe2 at 3.43 Å and none of Fe2–Ni at 3.47 Å, −189; Fe opposed to Ni (all of Fe1–Ni at 2.95 Å, none of Fe1–Fe2 at 3.43 Å and all of Fe2–Ni at 3.47 Å), −96; parallel, 0. With each relaxed and with the full k-points, this state lies 307 meV per Ni or Fe atom below parallel spins. The list leaves out further states, from −183 up.", "Band gap (r²SCAN+rVV10): 0.66 eV, from the top of the valence bands at Γ in the majority spin to the bottom of the conduction bands at Γ in the other. The least direct gap within one spin is 0.91 eV, at the zone-boundary point k = (0, 0, 1). Here k is in the reciprocal axes of the conventional cell."]}, "run_times": {"this_calculation": ["r²SCAN+rVV10 single point, 14 runs (14 atoms): from 7 s (72 k-points, light settings) to 2.2 min (4×4×4 k-mesh, spin-polarised) on 4 vCPUs, summing to 7.6 min.", "r²SCAN+rVV10 single point, 9 runs (spin-polarised): from 19 s (28 atoms, 36 k-points, light settings) to 62 s (14 atoms, 72 k-points, light settings) on 16 vCPUs (Intel Xeon), summing to 4.8 min.", "r²SCAN+rVV10 relaxation, 2 runs (14 atoms, 5×5×5 k-mesh, spin-polarised, 6 steps): 48 to 53 s each on 16 vCPUs (Intel Xeon).", "r²SCAN+rVV10 single point with band energies, 2 runs (14 atoms, 300 k-points, spin-polarised): 17 s (bands at 16 k-points) and 62 s (bands at 153 k-points) on 16 vCPUs (Intel Xeon).", "Together these used 2.6 vCPU-hours."]}}